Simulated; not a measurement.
{"formula": "TiCuIn", "space_group": "Cmcm", "property": "surface energy and work function", "of": {"face": "(0 1 0)", "termination": "TiIn, with Cu at 1.60 Å beneath it as cut"}, "method": {"name": "r²SCAN on a slab", "program": "dft", "known_error": "In our r²SCAN tests on four faces of Fe and Ni, work functions were 0.25 to 1.0 eV too low, and Fe's mean surface energy matched measurement; other magnets' are untested."}, "notes": ["The slab was started in the crystal's magnetic order, and no other was tried at the face.", "The surface stress is rough: in our test on one face of a metal, it went from 0.8 to 1.9 N/m with the mesh and the thickness.", "The moments are sizes, for each element's outermost atoms, however deep those lie. Each is within a sphere whose radius is about 0.4 of its atom's shortest bond, so a change in that bond at the face changes the value by that alone.", "The cut breaks 22.0 Ti–In (3.01 Å), 11.0 In–In (3.04 Å) and 11.0 Ti–Ti (2.97 Å) bonds per nm², for the two new faces together.", "The slab is bare and stoichiometric. A learned potential (PET-OMat) chose its cut and starting positions, from which r²SCAN relaxed it. A reconstruction may have been missed, and no other thickness was tried."], "caution": "The crystal's structure or ground state is in some doubt; see the notes after the results.", "values": {"surface_energy_J_per_m2": 1.32, "work_function_eV": 4.06, "tensile_surface_stress_averaged_over_directions_N_per_m": 2.6, "outer_atoms_move_out_from_slab_middle_A": {"In": 0.16, "Ti": -0.1}, "moment_within_spheres_of_topmost_atoms_μB": {"Ti": 0.75}, "their_moment_within_spheres_in_the_crystal_μB": {"Ti": 0.53}}, "structure": {"cell": {"a": 4.271, "b": 10.818, "c": 4.254}, "sites": [["Ti", "4c", 0, 0.0958, 0.25], ["Cu", "4c", 0, 0.7541, 0.25], ["In", "4c", 0, 0.3998, 0.25]], "relaxed_in": "r²SCAN", "starting_structure": "a calculated one from the Open Quantum Materials Database", "slab": {"atoms": 24, "thickness_A": 10.8, "surface_cell": {"a": 4.25, "b": 8.54, "gamma": 90.0}}}, "ground_state": {"method": "r²SCAN", "program": "dft", "energy_above_hull_meV_per_atom": 43, "magnetic_order": "antiferromagnetic", "kind_of_order_is_decided_in_this_method": false}, "notes_on_the_results": {"notes": ["The remaining notes are on the crystal's structure and ground state.", "The magnetic order is undecided, since the lowest states are too close to rank with confidence. DFT often gives a metal weak moments that the real one lacks, so this one's may not be real."]}, "run_times": {"this_property": ["The learned potential PET-OMat, first guess at the structure, which DFT may not use (12 atoms): 10 s on 4 vCPUs (Intel Xeon).", "The learned potential PET-OMat, screening and relaxations of candidate slabs, 3 runs (at most 96 atoms): from 51 s (1 face) to 2.0 min (13 faces) on 16 vCPUs, summing to 4.0 min.", "r²SCAN relaxation in a fixed cell (24 atoms, 45 k-points, spin-polarised, cell with vacuum, 4 steps): 4 s on one H100 GPU.", "r²SCAN single point, 3 runs (spin-polarised): from 4 s (24 atoms, 91 k-points, cell with vacuum) to 4 s (12 atoms, 1,120 k-points) on one H100 GPU, summing to 13 s.", "r²SCAN relaxation in a fixed cell, 2 runs (spin-polarised, cell with vacuum, 4 steps): 64 s (36 atoms, 35 k-points) and 2.4 min (24 atoms, 63 k-points) on 16 vCPUs (Intel Xeon).", "r²SCAN single point, 2 runs (spin-polarised, cell with vacuum): 2.2 min (36 atoms, 70 k-points) and 4.3 min (24 atoms, 130 k-points) on 16 vCPUs (Intel Xeon).", "r²SCAN single point (12 atoms, 1,170 k-points, spin-polarised): 3.5 min on 4 vCPUs (Intel Xeon Platinum 8488C).", "Together these used 4.0 vCPU-hours and 17 s of an H100.", "These runs were for 3 cuts of its faces together."]}}